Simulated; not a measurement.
{"formula": "ScZr2Ag", "space_group": "Cm", "property": "orbital make-up of the electronic states", "method": {"name": "r²SCAN, with Löwdin's projections of the states", "program": "our DFT code", "known_error": "In our tests on 61 crystals, our DFT code and VASP agreed within 0.05 eV on a centre and 1 point on a share nine times in ten, but another choice of orbitals often changes a share by 10 to 60% of itself, and typically moves a centre by 0.1 eV, or by 0.3 for an early metal's d and 0.7 for a metal's p."}, "notes": ["Our DFT code projects the states on free atoms' orbitals, made orthogonal by Löwdin's method, and our own script averages over energy, so counts and shares are approximate.", "A shell's centre is the mean energy of the middle 80% of its filled states, over all its element's atoms, and its marks are the means around their 10% and 90% points. Its count includes its share of the bonds, so a formally empty shell has one too.", "Energies are from the Fermi level, and states are counted down to −12 eV, or −17 for Sc 3d and Zr 4d. A shell may have gaps between its marks, so its centre is a mean and needn't be a level. Weight in a distant band can pull a mark far out, and the centre too.", "Densities of states are of both spins, and are converged to about 5%, except beside narrow peaks and in dips. Those at the Fermi level are averaged over about 0.1 eV, so beside a steep edge they take in its tail.", "The rest of the states lies in shells that aren't named, such as most elements' outer s, or in no orbital, as between the atoms. Most metals' empty p shells aren't projected on, so their neighbours' counts and shares take in part of that weight.", "The d shell of Sc is wide enough to take in part of the neighbours' states, so its weight in the filled states and at the Fermi level can be too high."], "values": {"filled_shells": {"Sc 3d": {"electrons_per_atom": 1.8, "centre_eV": -1.18, "lower_mark_eV": -3.6, "upper_mark_eV": -0.2}, "Zr 4d": {"electrons_per_atom": 3.2, "centre_eV": -1.19, "lower_mark_eV": -3.3, "upper_mark_eV": -0.2}, "Ag 4d": {"electrons_per_atom": 9.7, "centre_eV": -5.26, "lower_mark_eV": -5.6, "upper_mark_eV": -4.7}}, "states_at_the_fermi_level_per_eV_per_atom": 0.8, "mean_states_per_eV_per_atom_in_ranges_from_the_fermi_level": {"−1.5 to 0 eV": 1.09, "−0.3 to 0 eV": 1.12, "0 to 0.3 eV": 0.74, "0 to 1.5 eV": 1.03}, "shares_at_the_fermi_level_percent": {"Zr 4d": 59, "Sc 3d": 24, "Ag 4d": 2, "the rest": 15}, "states_at_the_fermi_level_per_eV_per_atom_of_its_element": {"Sc 3d": 0.76, "Zr 4d": 0.94, "Ag 4d": 0.066}}, "structure": {"cell": {"a": 10.885, "b": 3.19, "c": 5.506, "beta": 114.8}, "sites": [["Sc", "2a", 0, 0, 0], ["Zr", "2a", 0.2193, 0, 0.6191], ["Zr", "2a", 0.4549, 0, 0.4699], ["Ag", "2a", 0.7301, 0, 0.0838]], "relaxed_in": "r²SCAN", "starting_structure": "a calculated one from the Alexandria database"}, "ground_state": {"method": "r²SCAN", "program": "our DFT code", "energy_above_hull_meV_per_atom": 109, "magnetic_order": "none"}, "notes_on_the_results": {"notes": ["Within 1.5 eV of the Fermi level the density of states, per eV and atom and averaged over about 0.1 eV, is highest (1.42) at the upper end of that range. Within 1.5 eV of the Fermi level it is lowest (0.63) at −1.40 eV."]}, "run_times": {"this_property": ["Our DFT code, r²SCAN single point with density of states (4 atoms, 1,008 k-points, 6,292-point k-mesh for the density of states): 69 s on 16 vCPUs (Intel Xeon)."]}}